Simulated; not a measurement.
{"formula": "CaLa2N", "space_group": "P-3m1", "property": "magnetic ground state among collinear orders", "method": {"name": "r²SCAN+rVV10", "program": "dft", "known_error": "On metals with no moment on V to Ni or in an f shell in our tests, it told rightly whether a magnet has a net moment or is an antiferromagnet in 4 of 7, gave moments to 7 of 18 that have no magnetic order, and made weak magnets' moments several times too large. Its competing phases and elements may have used any of our builds. Put on one zero, their energies agreed within 0.13 meV per atom in nine of ten, but about one magnetic run in fifty ended in another state."}, "notes": ["The moments are spins alone, and a site's is that within a sphere whose radius is about 0.4 of its atom's shortest bond.", "r²SCAN+rVV10 can give a metal moments that are too large, or that the real one lacks, and can choose the wrong order."], "caution": "Some of these results are doubtful; see the notes after them.", "values": {"magnetic_order": "ferromagnetic", "kind_of_order_is_decided_in_this_method": false, "net_moment_μB_per_formula_unit": 0.9, "magnetisation_T": 0.088, "site_moments_μB": {"Ca": 0.09, "La": 0.08}, "spin_polarisation_at_fermi_level_percent": -41, "list_of_orders": [{"order": "parallel spins", "energy_meV_per_magnetic_atom": 0}, {"order": "no moments", "energy_meV_per_magnetic_atom": 47}]}, "structure": {"cell": {"a": 3.752, "c": 9.796}, "sites": [["Ca", "1a", 0, 0, 0], ["La", "2d", "1/3", "2/3", 0.3578], ["N", "1b", 0, 0, 0.5]], "relaxed_in": "r²SCAN+rVV10", "starting_structure": "a calculated one from the Alexandria database"}, "ground_state": {"method": "r²SCAN+rVV10", "program": "dft", "energy_above_hull_meV_per_atom": 39}, "notes_on_the_results": {"notes": ["A rougher run with slight opposed spins ended close enough in energy to parallel spins that those may not be the lowest, so the kind of order isn't decided.", "By their coarse meshes of k-points, the list's energies can be several meV off.", "The polarisation is averaged over about 0.1 eV, and is negative since it favours the minority spin.", "The pairs that N bridges at over 140° are La–N–La at 5.15 Å (180°).", "This is the lowest state found from five collinear starts. The list's distances and energies, per La, are from rougher runs with fewer k-points, on the structure relaxed from parallel spins. With the two compared states relaxed and with the full k-points, the best other state lies 41 meV per La higher. Most of the moment lies outside the spheres of the atoms that count as magnetic, so these energies aren't couplings between those atoms' spins. One rougher run, whose opposed spins are slight within the atomic spheres, ended 11.6 meV per La above parallel spins, and isn't counted among the other states. So parallel spins may lead by less or not at all."]}}